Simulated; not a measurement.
{"fragment": "AlF3", "formula": "AlF3", "face": "Ir(111)", "about": "Part of a network of reactions for the thermal atomic layer deposition of Ir on itself. The slab was cut from the crystal at rev-vdW-DF2's lattice (a = 3.859 Å), and is 11.1 Å thick, with its lowest 67% of atoms held. In rev-vdW-DF2's tests of this slab with Cl, CO and an adatom, a finer k-mesh than the energies' moved an energy of adsorption by up to 0.02 eV (1.0%), a wider cell (where the site was the same) by 0.05 eV (2.3%), and more held layers by 0.06 eV (2.9%), where the percentages are of those energies' mean size.", "method": "Plane-wave PAW DFT. rev-vdW-DF2 made the structures and vibrations, from starts that learned potentials proposed, and r²SCAN+rVV10, optB88-vdW and RPBE are single points on those structures. optB88-vdW is close kin to rev-vdW-DF2, so their agreement shows little, and RPBE has no dispersion, so it binds large fragments too weakly. A star marks what is adsorbed. Each fragment is alone in its cell on a clean face, where a film that grows is crowded and rough. Energies are electronic, with no zero-point energy unless they say so. The slab is Ir96, with its lowest 64 atoms held, in a cell of 1.03 nm² by 27.5 Å, with a dipole correction. Its k-mesh is 2×2 shifted for structures and 3×3 shifted for energies, which are extrapolated from a Gaussian smearing of 0.2 eV. Each energy had a search for lower electronic states. rev-vdW-DF2's also tested for a magnet, and the other methods have spin only where it found one. Free molecules and solids were relaxed in rev-vdW-DF2 too, in cells and meshes of their own, and each method has one cutoff for them and the slab. Atoms count as bonded within 1.22 times the sum of their covalent radii plus 0.1 Å, and hollows of different stacking aren't told apart. Wavenumbers are with the slab held still, so by the reduced mass the stretch of a bond to one of its atoms is too low, by up to about half where that atom is much the lighter.", "search": "The learned potential PET-MAD relaxed 112 starts, which were made by docking it at random sites. It then tried 64 changes to the lowest. Another learned potential relaxed 144 more starts. DFT relaxed 5 of the proposed structures.", "known_errors": ["Against 9 binding energies of H, O and small molecules on Ru, Rh and Ir, derived from measurements, the mean absolute error was 0.33 eV (29% of the mean size) in rev-vdW-DF2, 0.49 (43%) in r²SCAN+rVV10, 0.33 (29%) in optB88-vdW and 0.29 (25%) in RPBE. In rev-vdW-DF2, all of them were too strong. RPBE's error is mostly that of NH₃ and two alkanes, which it binds too weakly or not at all. In rev-vdW-DF2, 7 differences between them of over 0.2 eV (0.61 on average) were 25% off, and 100% had the right sign. So rev-vdW-DF2 missed our pass mark (0.2 eV and 25%, with differences under 50% off and 85% right in sign). Trends between faces are barely tested. No measured case had a halogen, a precursor or a large ligand, or was on Mo or a compound.", "In all 26 whole reactions that were checked against tabulated enthalpies (of metal halides, carbonyls and RuO₄), all four methods put the way from the gaseous precursor to the film too far uphill, by a mean 1.6 to 1.9 eV a molecule (47% to 57% of the mean size). Their spread doesn't show this error, and how it's shared among the steps is unknown.", "A random 75 early fragments were searched again, about three times as hard and from another seed. In rev-vdW-DF2 that found a state over 0.1 eV lower (3% of a mean formation energy) in 6 of them, by at most 0.8 eV. The larger ones among them had had about 50 to 65 starts on PET-MAD, where later ones have 112."], "adsorption_energy_eV": {"reaction": "AlF3(g) → AlF3*", "rev-vdW-DF2": -1.23, "r²SCAN+rVV10": -1.69, "optB88-vdW": -1.27, "RPBE": -0.48, "range": "1.21 eV, 104% of their mean size (0.46 eV without RPBE)", "signs": "agree"}, "formation_energy_eV": {"reaction": "Al(solid) + 3 HF(g) → AlF3* + 1.5 H2(g)", "rev-vdW-DF2": -4.96, "r²SCAN+rVV10": -5.48, "optB88-vdW": -5.34, "RPBE": -3.99, "range": "1.49 eV, 30% of their mean size (0.52 eV without RPBE)", "signs": "agree"}, "desorption": {"about": "Whole, by detailed balance with an ideal gas, assuming that every collision sticks with no barrier, on 15 sites a nm². It may react sooner. The adsorbate's atoms vibrate harmonically on a rigid slab, with imaginary modes and those under 50 cm⁻¹ raised to that, which understates the entropy of what is loosely bound.", "°C": [200, 300, 400], "rev-vdW-DF2_zero_point_change_on_adsorbing_eV": 0.02, "free_energy_of_adsorption_at_10_Pa_eV": {"rev-vdW-DF2": [0.01, 0.25, 0.49], "r²SCAN+rVV10": [-0.46, -0.21, 0.03], "optB88-vdW": [-0.03, 0.22, 0.46], "RPBE": [0.76, 1.0, 1.25]}, "log10_rate_constant_per_s": {"rev-vdW-DF2": [4.0, 6.1, 7.6], "r²SCAN+rVV10": [-0.9, 2.1, 4.1], "optB88-vdW": [3.6, 5.8, 7.3], "RPBE": [12.0, 12.7, 13.2], "range": [12.9, 10.6, 9.1], "range_without_RPBE": [4.9, 4.0, 3.5]}}, "in_rev-vdW-DF2": {"bonded": "Al to 3 Ir; F to 1 Ir (×2)", "bonds_to_the_slab_Å": {"Al1–Ir(s)": [2.54, 3.0, 3.0], "F2–Ir(s)": [2.29], "F4–Ir(s)": [2.29]}, "own_bonds_Å": {"Al1–F2": 1.75, "Al1–F3": 1.66, "Al1–F4": 1.75}, "bader_charge_e": 0.0, "bader_charges_e": {"Al1": 2.46, "F2": -0.8, "F3": -0.86, "F4": -0.8}, "work_function_eV": {"clean": 5.75, "with_it": 6.44}, "d_band_centre_of_the_bonded_atoms_when_clean_eV": -2.13, "largest_move_of_a_slab_atom_Å": 0.05, "wavenumbers_cm-1": "61 83 97 113 166 188 218 248 348 566 629 835", "structure_Å": "Al1 0.00 0.00 2.34; F2 -1.35 -1.11 2.31; F3 0.00 1.01 3.65; F4 1.35 -1.11 2.31; Ir(s) -1.40 -1.32 0.03; Ir(s) 1.40 -1.32 0.03; Ir(s) -0.01 1.09 0.05"}, "run_times": ["a search for a fragment's poses with the learned potential PET-MAD (100 atoms): 584 s on 16 vCPUs (AMD EPYC).", "relaxations with a learned potential, and not DFT (100 atoms): 26 s on one shared H100.", "rev-vdW-DF2 relaxation of a slab, 6 runs (96 to 100 atoms): 58 to 435 s each on 16 vCPUs (AMD EPYC, Intel Xeon).", "rev-vdW-DF2 single point on a slab, with a search for lower electronic states, 3 runs (96 to 100 atoms): 30 to 485 s each on 16 vCPUs (AMD EPYC).", "r²SCAN+rVV10 single point on a slab, with a search for lower electronic states, 2 runs (96 to 100 atoms): 206 to 378 s each on 16 vCPUs (AMD EPYC, Intel Xeon).", "optB88-vdW single point on a slab, with a search for lower electronic states, 2 runs (96 to 100 atoms): 52 to 67 s each on 16 vCPUs (AMD EPYC).", "RPBE single point on a slab, with a search for lower electronic states, 2 runs (96 to 100 atoms): 39 to 69 s each on 16 vCPUs (AMD EPYC).", "rev-vdW-DF2 force constants of an adsorbate by finite differences in the DFT code (100 atoms): 1,240 s on 16 vCPUs (Intel Xeon)."]}